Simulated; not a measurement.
{"formula": "Ge2VO6", "space_group": "P2_1/c", "property": "band gap and magnetic moments under pressure", "method": {"name": "r²SCAN+U (U = 1 eV on V), from cells of slightly less and more volume with the shape and atoms relaxed, at 0 K", "program": "dft", "known_error": "In our tests of r²SCAN on nine mostly stiff crystals without moments, the gap's dE/d ln V was on average 1.0 eV from the measured one and its dE/dP 7 meV per GPa, though a soft crystal's error per GPa can be many times that, and those tests say nothing of a magnet's slopes."}, "notes": ["The remaining notes are on the crystal's structure and ground state.", "r²SCAN+U can choose the wrong magnetic order, or give one to a crystal that really has none.", "A U can give moments to a compound with one d electron that really has none, as it does the metal SrVO₃, and VO₂, whose ions really pair."], "caution": "Some of these results are doubtful; see the notes after them.", "values": {"gap_slope_with_pressure_meV_per_GPa": null, "gap_slope_with_log_volume_eV": null, "least_direct_gap_slope_with_log_volume_eV": null, "log_moment_slope_with_log_volume": null, "hydrostatic_bulk_modulus_GPa": null}, "structure": {"cell": {"a": 9.551, "b": 8.734, "c": 5.505, "beta": 103.31}, "sites": [["Ge", "4e", 0.0431, 0.164, 0.286], ["Ge", "4e", 0.4528, 0.1594, 0.6833], ["V", "4e", 0.2496, 0.6504, 0.9988], ["O", "4e", 0.1122, 0.5212, 0.8649], ["O", "4e", 0.1114, 0.2113, 0.0305], ["O", "4e", 0.1452, 0.6737, 0.2857], ["O", "4e", 0.3562, 0.68, 0.7452], ["O", "4e", 0.3788, 0.2445, 0.3986], ["O", "4e", 0.3956, 0.529, 0.181]], "relaxed_in": "r²SCAN+U (U = 1 eV on V)", "starting_structure": "a calculated one from the Alexandria database"}, "ground_state": {"method": "r²SCAN+U", "program": "dft", "energy_above_hull_meV_per_atom": 95, "band_gap_eV": 1.03, "magnetic_order": "ferromagnetic", "kind_of_order_is_decided_in_this_method": false}, "notes_on_the_results": {"notes": ["Under pressure the structure rearranges, with atoms moving by up to 0.18 Å, so the numbers that follow may be far off, and don't count as results. With 2% less and more volume (steps of 0.02 in ln V), and the shape and atoms relaxed, in the same magnetic order, the pressure changes by +1.18 and −1.49 GPa, which is a bulk modulus of 66.8 GPa. Each 1% of volume changes a by 0.32%, b by 0.23% and c by 0.45%, and the angles too. The r²SCAN+U gap changes by +33 meV when squeezed and by −22 meV when stretched. Those make no single slope. The squeezed side alone gives a dE/d ln V of −1.66 eV and the stretched side −1.11, and neither counts as a result. The least direct gap changes by +42 meV when squeezed and by −31 meV when stretched. Those make no single slope. The squeezed side alone gives a dE/d ln V of −2.08 eV and the stretched side −1.57, and neither counts as a result. The integral of the spin density's size, which is 0.14 μB per atom, changes by −0.27% when squeezed and by +0.36% when stretched, so d ln m/d ln V is 0.16. The net moment doesn't change.", "The remaining notes are on the crystal's structure and ground state.", "The crystal lies 95 meV per atom above another structure of this formula, one from our own calculations in space group P4_2/mnm.", "The magnetic order is undecided, since the lowest states are too close to rank with confidence.", "The gap depends on the order: in r²SCAN+U and on the same k-points, another state, with opposed spins and no net moment, has a gap that is 0.11 eV wider."]}, "run_times": {"this_property": ["r²SCAN+U relaxation in a fixed cell, 9 runs (36 atoms, 90 k-points, spin-polarised): from 51 s (1 step) to 4.2 min (10 steps) on 16 vCPUs (AMD EPYC), summing to 28 min.", "r²SCAN+U single point with band energies, 3 runs (36 atoms, 90 k-points, spin-polarised): from 63 s (bands at 58 k-points) to 73 s (bands at 59 k-points) on 16 vCPUs (AMD EPYC), summing to 3.4 min.", "Together these used 8.3 vCPU-hours."]}}